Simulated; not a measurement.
{"formula": "CdCrO4", "space_group": "C2/m", "property": "elastic stiffness", "method": {"name": "r²SCAN, from the stresses under small strains with the atoms relaxed, at 0 K", "program": "dft", "known_error": "In our tests of r²SCAN on semiconductors and insulators without moments, the bulk modulus was typically 6% from the measured one (167 crystals), and the shear modulus 4%, mostly too high (57)."}, "notes": ["The remaining notes are on the crystal's structure and ground state.", "A real form can lie above another if it is made at high pressure or temperature. DFT can also misrank two forms, as r²SCAN puts rutile above anatase, and hcp Co above bcc.", "In a chromate or an alkali metal's vanadate, the gap in r²SCAN can be too wide, as four were by 15 to 23% in our tests."], "caution": "Some of these results are doubtful; see the notes after them.", "structure": {"cell": {"a": 10.423, "b": 9.696, "c": 7.078, "beta": 101.68}, "sites": [["Cd", "4g", 0, 0.1871, 0], ["Cd", "4i", 0.2115, 0, 0.3721], ["Cr", "4h", 0, 0.2547, 0.5], ["Cr", "4i", 0.2731, 0, 0.915], ["O", "4i", 0.1455, 0, 0.0373], ["O", "4i", 0.214, 0, 0.6859], ["O", "8j", 0.0448, 0.1583, 0.328], ["O", "8j", 0.1231, 0.3483, 0.5997], ["O", "8j", 0.1421, 0.3619, 0.0243]], "relaxed_in": "r²SCAN", "starting_structure": "a calculated one from the Materials Project"}, "values": {"bulk_modulus_GPa": null, "shear_modulus_GPa": null, "young_modulus_GPa": null, "poisson_ratio": null, "elastically_stable": null, "elastic_constants_GPa": null, "density_g_per_cm3": 4.33}, "measured": ["Measured on CdCrO4 (phase not stated): density 4.5 g/cm³.", "Measured on CdCrO4 (orthorhombic, Cmcm): density 4.5 g/cm³ (298 K)."], "ground_state": {"method": "r²SCAN", "program": "dft", "energy_above_hull_meV_per_atom": 15, "magnetic_order": "none"}, "notes_on_the_results": {"notes": ["A strain of about 1% moves atoms by up to 0.29 Å, too far for the stresses to be taken as linear in it, so there are no reliable elastic constants. The crystal is very soft along that motion, or unstable. Atoms of the site O2, counting that element's sites in the structure's order, move furthest, one of them roughly along b, under the strain ε₂ = −1%, ε₄ = +1.5% (x along a and y in the plane of a and b).", "A linear fit to the stresses all the same gives, in GPa, C₁₁ = 127, C₁₂ = 74.4, C₁₃ = 57.8, C₂₂ = 84.8, C₂₃ = 40.5, C₃₃ = 149, C₄₄ = 4.4, C₅₅ = 16.3, C₆₆ = 40.3, C₁₅ = −0.6, C₂₅ = 3.2, C₃₅ = −7.5, C₄₆ = 0.8 (atoms relaxed under strains of about 1%, x along a and y in the plane of a and b). Hill's mean of those gives a bulk modulus of 75.2 GPa and a shear modulus of 18.5 GPa. These numbers may be far off, and don't count as results.", "The remaining notes are on the crystal's structure and ground state.", "The crystal lies 15 meV per atom above another structure of this formula, one from the Materials Project in space group Cmcm."]}, "run_times": {"this_property": ["r²SCAN relaxation in a fixed cell for the elastic constants, 8 runs (24 atoms, 60 k-points): from 21 s (5 steps) to 60 s (8 steps) on 16 vCPUs (Intel Xeon), summing to 5.2 min."]}}